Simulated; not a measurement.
{"formula": "La4Cu3Si", "space_group": "Pmm2", "property": "plasma frequency and Fermi velocity", "method": {"name": "r²SCAN", "program": "The DFT code and BoltzTraP2 26.3.1", "known_error": "In our tests on 28 metals, its plasma frequencies missed the measured ones by 13% in the median and were mostly too high, most of all in the magnets Fe and FeSn, at 1.7 and 2.6 times the measured."}, "notes": ["BoltzTraP2 interpolated the bands from 674 irreducible k-points. The sums over the Fermi surface are at 300 K, without spin–orbit coupling. The plasma frequency is Drude's, unscreened. All electrons are taken to have one mean free path λ, which isn't calculated. Correlations that make electrons heavier are left out.", "These are the figures of the magnetic order that is given, and can change much with that order.", "The remaining notes are on the crystal's structure and ground state.", "r²SCAN can give a metal moments that are too large, or that the real one lacks, and can choose the wrong order."], "values": {"plasma_frequency_eV": 1.94, "rms_fermi_velocity_1e5_m_per_s": 2.08, "resistivity_times_mean_free_path_1e-16_ohm_m2": 31.1, "lowest_plasma_frequency_eV": 0.7, "highest_plasma_frequency_eV": 2.44, "resistivity_times_mean_free_path_along_best_axis_1e-16_ohm_m2": 20.7, "resistivity_times_mean_free_path_along_worst_axis_1e-16_ohm_m2": 167}, "structure": {"cell": {"a": 4.207, "b": 4.273, "c": 11.337}, "sites": [["La", "1a", 0, 0, 0], ["La", "1b", 0, 0.5, 0.289], ["La", "1c", 0.5, 0, 0.5053], ["La", "1d", 0.5, 0.5, 0.7904], ["Cu", "1a", 0, 0, 0.7073], ["Cu", "1b", 0, 0.5, 0.5894], ["Cu", "1c", 0.5, 0, 0.1975], ["Si", "1d", 0.5, 0.5, 0.0812]], "relaxed_in": "r²SCAN", "starting_structure": "a calculated one from the Alexandria database"}, "ground_state": {"method": "r²SCAN", "program": "dft", "energy_above_hull_meV_per_atom": 45, "magnetic_order": "antiferromagnetic"}, "notes_on_the_results": {"notes": ["The plasma frequency is 2.44 eV along b, 2.20 along a and 0.70 along c, with a root mean square of 1.94. On their own k-mesh, these sums have 0.85 states per eV and atom at the Fermi level.", "The resistivity times λ is 20.7 × 10⁻¹⁶ Ω m² along b, 23.6 along a and 167 along c, with a harmonic mean of 31.1."]}, "run_times": {"this_property": ["r²SCAN single point with band energies, 8 runs (16 atoms, 252 k-points, spin-polarised): from 81 s (bands at 55 k-points) to 5.9 min (bands at 320 k-points) on 16 vCPUs (AMD EPYC), summing to 25 min.", "BoltzTraP2, band interpolation and Boltzmann transport, 4 runs (16 atoms, 24 bands): from 5 s (55 irreducible k-points) to 9 s (674 irreducible k-points) on 4 vCPUs (Intel Xeon), summing to 26 s.", "Together these used 6.7 vCPU-hours."]}}